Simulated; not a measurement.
{"formula": "Cs8Sb2Se", "space_group": "Immm", "property": "effective masses", "method": {"name": "r²SCAN+rVV10 without spin–orbit coupling or phonons, as the bare bands' conductivity masses, averaged over each edge's carriers at 300 K", "program": "The DFT code and BoltzTraP2 26.3.1", "known_error": "In our tests against HSE06 with spin–orbit coupling, r²SCAN's mean masses were 8% off for the electrons of 12 semiconductors and 13% off for the holes of nine, which were mostly too light."}, "notes": ["A carrier's mass is the harmonic mean over directions.", "The distance to the next band is the least at one k-point, among the states within 0.1 eV of the edge.", "Spin–orbit coupling on its heavy atoms can change the masses markedly.", "Coordinates of k are in the reciprocal axes of the conventional cell.", "The remaining notes are on the crystal's structure and ground state.", "Without spin–orbit coupling, a narrow gap in r²SCAN+rVV10 of a compound of Sb, Te, Hg or Tl can be too wide as well as too narrow."], "values": {"electron_mass_mₑ": 0.31, "electron_masses_by_direction_mₑ": {"along c": 0.27, "along a": 0.32, "along b": 0.37}, "electron_density_of_states_mass_mₑ": 0.3, "effective_density_of_conduction_states_at_300_K_per_cm3": 4.1e+18, "conduction_bottom_at": "Γ", "distance_to_the_next_conduction_band_eV": 0.79, "hole_mass_mₑ": 1.2, "hole_masses_by_direction_mₑ": {"along b": 0.66, "along a": 1.4, "along c": 3.9}, "hole_density_of_states_mass_mₑ": 2.0, "effective_density_of_valence_states_at_300_K_per_cm3": 7.3e+19, "valence_top_at": "near k = (0.41, 0, 1)", "distance_to_the_next_valence_band_eV": 0.03}, "structure": {"cell": {"a": 6.332, "b": 8.668, "c": 19.121}, "sites": [["Cs", "4g", 0, 0.2556, 0], ["Cs", "4i", 0, 0, 0.1905], ["Cs", "8l", 0, 0.2435, 0.356], ["Sb", "4j", 0.5, 0, 0.3213], ["Se", "2b", 0, 0.5, 0.5]], "relaxed_in": "r²SCAN+rVV10", "starting_structure": "a calculated one from the Alexandria database"}, "ground_state": {"method": "r²SCAN+rVV10", "program": "dft", "energy_above_hull_meV_per_atom": 14, "magnetic_order": "none"}, "run_times": {"this_property": ["r²SCAN+rVV10 single point with band energies, 6 runs (11 atoms, 48 k-points): from 10 s (bands at 26 k-points) to 57 s (bands at 320 k-points) on 16 vCPUs (Intel Xeon), summing to 2.9 min.", "r²SCAN+rVV10 single point with band energies (11 atoms, 48 k-points, bands at 1 k-point): 24 s on 4 vCPUs (Intel Xeon).", "BoltzTraP2, band interpolation and Boltzmann transport (11 atoms, 6 bands, 411 irreducible k-points): 9 s on 4 vCPUs (Intel Xeon).", "Together these used 48 vCPU-minutes."]}}